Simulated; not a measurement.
{"formula": "BaYB12", "space_group": "P4/mmm", "property": "optical response and colour of a metal", "method": {"name": "r²SCAN", "program": "dft", "known_error": "In our tests on 21 metals, its reflectance near 633 nm missed the measured one by 4 percentage points in the median, but by 19 to 28 in copper, TiN and AuAl₂, and in an earlier test by 38 in VN."}, "notes": ["The spectrum is that of independent particles, without local fields or spin–orbit coupling. The free electrons' damping isn't calculated, but taken as 0.1 eV. The transitions between bands are smeared by 0.1 eV, and their lifetimes, which would smooth peaks and dips, are left out.", "A reflectance is a flat surface's at normal incidence, and the colour is that of its mirror reflection in daylight. They and ε are means over polarisations. The film is free-standing and has that mean ε, and the sunlight is AM1.5G. The sphere is far smaller than the wavelength, and a value for a range is a mean over photon energy. The dip is the lowest clear local minimum from 390 to 750 nm, and its place is only rough.", "The lowest plasmon is taken as the first energy at which ε₁ rises through zero with an ε₂ under 2, or under 5 if that zero is sharp. The strongest peak of energy loss can lie far higher."], "values": {"unscreened_plasma_energy_of_free_electrons_eV": 4.01, "least_unscreened_plasma_energy_over_polarisations_eV": 3.26, "polarisation_of_plasmon_and_onset": "across c", "lowest_plasmon_eV": 1.51, "interband_onset_eV": null, "width_of_clear_window_above_plasmon_eV": 0.78, "reflectance_percent": {"450 nm": 28, "550 nm": 22, "633 nm": 14, "650 nm": 13}, "permittivity_at_633_nm": {"ε1": 4.6, "ε2": 1.0}, "dip_in_reflectance": {"wavelength_nm": 750, "reflectance_percent": 7}, "interband_ε2": {"0.5 eV": 4.7, "0.75 eV": 13, "1 eV": 5.7, "1.25 eV": 2.2, "1.5 eV": 1.2, "2 eV": 0.8, "3 eV": 4.8, "5 eV": 8.6}, "colour_CIELAB": {"L*": 53, "a*": -6, "b*": -12, "C*": 13}, "sunlight_absorbed_by_an_opaque_piece_percent": 59, "daylight_through_a_10_nm_film_percent": 78, "width_of_hyperbolic_range_eV": 0.06, "absorption_of_a_small_sphere_in_water_um2_per_um3": {"400 to 700 nm": 4.6, "700 to 1350 nm": 21}, "mean_interband_ε2_from_800_to_2500_nm": 5.4}, "structure": {"cell": {"a": 4.171, "c": 8.353}, "sites": [["Ba", "1a", 0, 0, 0], ["Y", "1b", 0, 0, 0.5], ["B", "2h", 0.5, 0.5, 0.1048], ["B", "2h", 0.5, 0.5, 0.4023], ["B", "8t", 0.2015, 0.5, 0.2564]], "relaxed_in": "r²SCAN", "starting_structure": "a calculated one, made by putting other elements into a structure from the Materials Project or the Crystallography Open Database and relaxing it with the learned potential PET-OMat"}, "ground_state": {"method": "r²SCAN", "program": "dft", "energy_above_hull_meV_per_atom": 0, "magnetic_order": "none"}, "notes_on_the_results": {"notes": ["The free electrons' plasma energy is 4.01 eV (4.3 across c and 3.3 along c). The plasmon is given for light polarised across c, where the crystal conducts best. With the transitions between bands, the lowest plasmon lies at 1.51 eV, where that polarisation's ε₁ rises through zero and ε₂, with the free electrons' part, is 0.79. By axis, the lowest plasmons are: 1.51 eV across c and none under 8 eV (a zero at 0.58 eV is too damped) along c.", "Up to 8 eV, the mean ε₂ of the transitions between bands has local peaks of 16 at 0.8 eV and 9.4 at 3.8 eV. For light polarised across c, the ε₂ of the transitions between bands is already over 1 at 0.3 eV, the lowest energy that is looked at, so no onset is given. But it falls under 1 higher up. Counting only energies below 5 eV, it stays there longest from 0.86 eV, and that stretch ends at 2.29 eV. It stays under 1 from the plasmon up to 2.29 eV, which is a clear window of 0.78 eV.", "Between 0.5 and 5 eV, a small sphere of it in water absorbs with its most prominent peak at 1.31 eV, where its cross-section for each volume is 91 μm² per μm³ and ε is −3.4 + 1.1i for the polarisation that absorbs most. The sphere's plasmon needs ε₁ near −3.5 and a small ε₂.", "From 0.62 eV to 0.68 eV the crystal is hyperbolic: ε₁ is negative for one polarisation and positive for another, and in both larger in size than ε₂. The loss matters least at 0.64 eV, where ε is −44 + 9.8i across c and 14 + 11i along c. Its lower end is set by the positive ε₁, and just beyond it ε is 7.3 + 8.0i along c. Its upper end is set by the positive ε₁, and just beyond it ε is 21 + 22i along c."]}, "run_times": {"this_property": ["r²SCAN single point with independent-particle optics (14 atoms, 432 k-points, 89 bands, k·p interpolation between the k-points): 48 s on 4 vCPUs (AMD EPYC)."]}}